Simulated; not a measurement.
{"property": "formation energy and charge levels of a defect in a 2D semiconductor or insulator", "host": "monolayer WSSe (Janus 2H)", "formula": "WSSe", "defect": "S on a site of Se", "symbol": "S_Se", "series": ["Atoms on a site of Se, in monolayer WSSe, with what is put in changing", "Monolayers with S on the site of an anion, with the host changing"], "method": "Plane-wave PAW DFT in our DFT code, on a free-standing monolayer that repeats only in its plane, with no symmetry and no vibrations. r²SCAN+rVV10 made 49 rough relaxations in a cell of 48 sites at one k-point, from different sites, remade bonds, random moves and net spins, and from the lowest neutral shapes among 120 relaxations in the learned potential PET-MAD and in another. r²SCAN+rVV10 relaxed the lowest few at each charge in the main cell of 108 sites at Γ, and HSE06, which has no dispersion here, relaxed the lowest few of those, and each charge's shape at the next. r²SCAN+rVV10 also tried HSE06's lowest. rev-vdW-DF2 relaxed only r²SCAN+rVV10's lowest, or failing that HSE06's. Each of these three functionals has its own lattice, which is held. Forces were brought under 0.025 eV/Å. The charges from −2 to +2 were tried. The screened hybrid is a single point on HSE06's structure. It is r²SCAN with a share of exact exchange that follows the sheet's calculated screening, from 7% at short range to 100% at long range. Spin–orbit coupling is only in the values that name it, which are single points with any moment along the normal. Each listed charge's lowest state in the main cell was tested by our DFT code's search for lower electronic states. A charged cell is corrected to a lone defect by our own form of the dielectric-slab correction (after Komsa and others, Phys. Rev. X 4, 031044), with r²SCAN+rVV10's static polarisabilities and the far atoms' potentials. VASP 6.6.1 repeated r²SCAN+rVV10's structures as single points.", "lab_check_and_known_error": "This kind missed its lab check for levels, sites and ionisation energies, and passed it for the type of doping. The levels were measured by tunnelling in Mo and W dichalcogenides on substrates, while these sheets are free, and are themselves uncertain by 0.1 to 0.35 eV. With spin–orbit shifts added, HSE06's one-electron levels missed 21 measured depths by 0.30 eV on average (14% of the gap, against a mark of 10%), mostly by being shallower, and ordered 87% of clearly different pairs rightly. Its charge transition levels missed 12 by 0.29 eV (15%), the screened hybrid's by 0.27 (14%), and both ordered only 55% rightly. HSE06 had the measured type of doping in 24 of 26 cases, and the site, shape or spin in 10 of 14, some of them measured on thicker crystals, and two hosts' ionisation energies missed by 3% on average. Before doubtful measurements were set aside those were 25 of 29, 10 of 15 and, for three hosts, 6%. No formation energy was checked against a measurement. In r²SCAN+rVV10, and mostly in Mo and W dichalcogenides, a cell about twice as large moved formation energies and levels by 0.02 eV on average (under 1% of the mean energy or gap), though a shallow carrier's can move by 0.2. In that functional VASP repeated 49 formation energies to 0.02 eV on average (0.7% of their mean size), and 99 levels to under 0.01 eV (0.3% of the gap). In 59 cases from across this kind, a search with three times the starts found an HSE06 state that was over 0.1 eV lower (4% of a typical gap) at 10 of 195 charges, by up to 0.85 eV, though at none in a Mo or W dichalcogenide.", "definitions": "A defect counts as named while its guests stay near their sites and no other atom leaves its own by most of a bond. Other defects of the same atoms, such as swaps, weren't searched in full. Charge transition levels are thermodynamic, between the lowest shapes and spins found at each charge, and include the weakly screened energy of charging a sheet in vacuum. Of the band gaps, only the screened hybrid's and G₀W₀'s have that energy too, so a level just beyond another method's edge (a negative depth) can be inside a free sheet's gap. The screened hybrid's depths can be a few tenths of an eV too large, as its gap is mostly wider than G₀W₀'s and lacks spin–orbit coupling. A substrate or a dielectric would narrow the gap, and make donors and acceptors shallower. A carrier spreads over the cell if its mean weight on the outer half of the atoms is over 60% of that on all. A charge that is only such a carrier isn't counted, and a method that doesn't hold a charge has no value for its levels. A defect that is positive at mid-gap acts as a donor, and one that is negative as an acceptor, while a neutral one may still be a deep trap. There two charges are given where a level lies within 0.1 eV, and a neutral defect's spread carrier counts as given up. The screening length is 2π times the in-plane polarisability. One-electron levels are Kohn–Sham eigenvalues above that method's valence band, aligned by the far atoms with no charge correction. They're among the ten bands on either side of the last filled one, less those that spread over the cell. Without spin or spin–orbit coupling each holds two electrons. HSE06's solid reservoirs have r²SCAN+rVV10's cells, which are scaled to its own minimum unless they hold layers, chains or molecules. In a limit that is rich in one of the host's elements, the monolayer sets the other's, and no further compound is considered. A method in which the monolayer is unstable against its elements has no such limits. Heights count from the bent sheet, and nearest atoms are in Å from the defect's middle, with z along the normal. Moments are Hirshfeld's. A small v is a vacancy.", "notes": ["At the charge +2, r²SCAN+rVV10 didn't hold a further hole at the defect.", "At the charge +1, r²SCAN+rVV10 didn't hold a further hole at the defect.", "At the charge -1, r²SCAN+rVV10 didn't hold a further electron at the defect.", "At the charge -2, r²SCAN+rVV10 didn't hold a further electron at the defect."], "host_values": {"vacuum": "Energies count from the mean of the two faces' vacuum levels. In HSE06 that of the S face, at positive z, lies 0.74 eV above the Se face's.", "lattice_constants_Å": {"HSE06": [3.222], "r²SCAN+rVV10": [3.234], "rev-vdW-DF2": [3.238]}, "bonds_in_HSE06_Å": {"W–S": [2.41], "W–Se": [2.52]}, "band_gap_eV": {"HSE06": 2.24, "screened hybrid": 2.76, "r²SCAN+rVV10": 1.85, "rev-vdW-DF2": 1.74, "r²SCAN+rVV10 with spin–orbit coupling": 1.58, "G₀W₀ from r²SCAN, on HSE06's structure": 2.54}, "valence_band_from_the_vacuum_eV": {"HSE06": -5.82, "screened hybrid": -6.12, "r²SCAN+rVV10": -5.67, "rev-vdW-DF2": -5.64, "r²SCAN+rVV10 with spin–orbit coupling": -5.43}, "static_screening_length_in_r²SCAN+rVV10_Å": 41.2, "formation_energy_eV_per_formula_unit": {"HSE06": -2.31, "r²SCAN+rVV10": -2.05, "rev-vdW-DF2": -1.95}}, "formation_energy_when_neutral_eV": {"from α-S and solid Se (P3_121)": {"HSE06": -0.46, "r²SCAN+rVV10": -0.52, "rev-vdW-DF2": -0.57, "r²SCAN+rVV10 in VASP": -0.54}}, "charge_with_the_Fermi_level_at_mid_gap": {"HSE06": "0", "screened hybrid": "0", "r²SCAN+rVV10": "0", "rev-vdW-DF2": "0"}, "charges_stable_within_the_gap": {"HSE06": [0], "screened hybrid": [0]}, "charge_transition_levels": [], "agreement_of_the_methods": "HSE06, r²SCAN+rVV10 and rev-vdW-DF2 agree on the sign of the formation energy from the elements, and span 0.11 eV, or 19% of the largest. HSE06, screened hybrid, r²SCAN+rVV10 and rev-vdW-DF2 agree on its charge at mid-gap.", "states": [{"charge": 0, "method": "HSE06", "net_spin_μB": 0, "structure": "One S lies 0.18 Å inwards from a site of Se, with 3 W at 2.39 Å.", "Bader_charges_e": ["S -0.79"], "one_electron_levels_in_the_gap_eV": {"HSE06": [], "r²SCAN+rVV10 with spin–orbit coupling": []}, "nearest_atoms": ["S 0.00 0.00 -1.41", "W 0.00 -1.84 0.12", "W -1.59 0.92 0.12", "W 1.59 0.92 0.12", "S 0.00 0.00 1.68", "Se -1.60 2.77 -1.59", "Se 1.60 -2.77 -1.59", "Se 3.20 0.00 -1.59", "Se 1.60 2.77 -1.59", "Se -3.20 0.00 -1.59", "Se -1.60 -2.77 -1.59"]}], "run_times": ["r²SCAN+rVV10 single point in our DFT code (48 atoms): 16 s on 4 vCPUs (AMD EPYC).", "r²SCAN+rVV10 rough relaxations of the search, up to eight in turn, in our DFT code, 14 runs (48 atoms): 23 to 1,460 s each on 4 vCPUs (AMD EPYC, Intel Xeon).", "relaxations with a learned potential, and not DFT (48 atoms): 7 s on one shared H100.", "relaxations with the learned potential PET-MAD, and not DFT (48 atoms): 221 s on 16 vCPUs (AMD EPYC).", "r²SCAN+rVV10 single point in our DFT code, 3 runs (108 atoms): 33 to 52 s each on 16 vCPUs (AMD EPYC, Intel Xeon).", "r²SCAN+rVV10 relaxation in our DFT code, 7 runs (108 atoms): 36 to 211 s each on 16 vCPUs (AMD EPYC, Intel Xeon).", "HSE06 single point in our DFT code (108 atoms): 14 s on one H200.", "HSE06 relaxation in our DFT code (108 atoms): 10 s on one H200.", "HSE06 search for a lower electronic state in our DFT code (108 atoms): 51 s on one H200.", "r²SCAN+rVV10 search for a lower electronic state in our DFT code (108 atoms): 411 s on 16 vCPUs (Intel Xeon).", "screened hybrid single point in our DFT code (108 atoms): 34 s on one H200.", "screened hybrid single point with a search for a lower electronic state in our DFT code (108 atoms): 35 s on one H200.", "rev-vdW-DF2 single point in our DFT code (108 atoms): 26 s on 16 vCPUs (AMD EPYC).", "rev-vdW-DF2 relaxation with a search for a lower electronic state in our DFT code (108 atoms): 99 s on 16 vCPUs (AMD EPYC).", "r²SCAN+rVV10 spin–orbit single point in our DFT code (108 atoms): 15 s on one H200.", "r²SCAN+rVV10 spin–orbit single point with a search for a lower electronic state in our DFT code (108 atoms): 17 s on one H200."]}